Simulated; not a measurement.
{"material": "anatase TiO₂ with 2 W for Ti and 1 Ti vacancy in 8 formula units, in the lowest arrangement found, stress-free", "wanted": "its permittivity, soft modes and gap, as a capacitor's dielectric", "series": ["anatase TiO₂ with n times 2 W for Ti and 1 Ti vacancy, in the lowest arrangement found, stress-free: the share changes"], "method": "Plane-wave PAW DFT in VASP 6.6.1 (a patched build, r10), at 0 K and without spin, in a neutral periodic cell, Ti₅W₂O₁₆. It has a cutoff of 600 eV, mostly the GW potentials, a correction for Pulay stress, and 8 k-points, moved a quarter of a step off Γ. The learned potential PET-MAD relaxed all 6 distinct arrangements of the added and missing atoms. It then searched for distortions from 190 shaken starts, and PBEsol relaxed its lowest 3 minima and went on from the lowest. The arrangements had two searches, of which the second and longer favoured symmetric ones, and replaced the first only if PBEsol put it 3 meV per formula unit lower. Each functional relaxed the atoms and the lattice itself, and went on downhill wherever a vibration at Γ was unstable, alone or with a strain, whose stiffness was taken from the learned potential. So only distortions with this cell's period were tried. Force constants are by central differences: along all 66 directions in PBEsol, and along the soft and polar ones (16 in r²SCAN+rVV10 and 16 in the LDA) in the others, with PBEsol's between the rest. Optical permittivities and Born charges are by perturbation theory, which VASP doesn't have for meta-GGAs. So each permittivity that is labelled r²SCAN+rVV10 has that functional's structure and forces, but PBEsol's optical part and Born charges on that structure. For fields of 1 MV/cm, the atoms are relaxed at fixed strain under the field's forces on their zero-field Born charges, with the symmetry that the field leaves. Gaps are on a finer mesh through Γ. A hybrid's is for the r²SCAN+rVV10 structure, as PBEsol's gap there plus the hybrid's change from it on a coarse mesh. The dielectric-dependent hybrid is PBE0 with its share of exact exchange set to 1 over PBEsol's mean optical permittivity there.", "definitions": "Permittivities are relative and at fixed strain, for one domain with classical ions at 0 K, and have no part from moving walls, hopping defects or carriers. a, b and c are the conventional axes of the ideal anatase structure, as this cell deforms them. Where it shears them, values along a, b and c are along the three perpendicular directions that lie nearest to them. A mean is a third of the trace. A numerical range is for every force constant being 0.1 eV/Å² stiffer or softer, and a permittivity is given as over a value where a direction that carries a dipole is too flat to resolve. The permittivity between two fields is the change in electric displacement over the change in field, each applied to the relaxed cell. An axis's soft mode is the lowest transverse vibration that gives at least a tenth of the ions' permittivity along it, or else the one that gives most. Where several give about a tenth, a slight change in the forces can change which that is. A negative frequency is an imaginary one. A polar distortion is one that allows a polarisation which the ions on their ideal sites wouldn't, and may be only a dopant's off-centring. Shifts are from the nearest ideal sites, less the anions' mean shift. Their polarisation has no part from the electrons, and includes that of the atoms that move around a dopant or vacancy, which isn't ferroelectricity. Space groups hold within 0.012 Å, and coordinations are Hoppe's effective ones. A cell's framework is the bonds of the cations on Ti's sites, up to 1.3 times each one's mean length. The cell counts as its phase while it keeps most of the ideal framework's bonds, gains few others, and keeps roughly its shape, so it may be tilted, distorted, or rebuilt around a dopant.", "known_errors": ["Against measurements, where the first method is judged by marks that were set beforehand. In these checks alone, a cell with any polar distortion counts as having a 1/ε of 0, since none of the measured crystals is ferroelectric.", "1/ε of rutile, anatase, SnO₂ and GeO₂ at room temperature, in r²SCAN+rVV10, PBEsol and the LDA: 7 values are off by a mean 27%, 31% and 21%, or with signs −23%, −31% and −19% (mark 20%). That misses.", "1/ε of rutile, titanates and BaZrO₃ under 50 K, in r²SCAN+rVV10, PBEsol and the LDA: 6 values are off by a mean 32%, 49% and 31%, or with signs −27%, −49% and −2.7% (mark 20%). That misses.", "1/ε between undoped oxides or their axes, in r²SCAN+rVV10, PBEsol and the LDA: 20 changes are off by 23%, 24% and 26% of their mean size (mark 50%); the sign is right in 20, 20 and 20 of 20 (mark 80%). That passes. Scored again afterwards, with each polar cell's own permittivity: 20 changes are off by 24%, 26% and 26% of their mean size; the sign is right in 20, 19 and 20 of 20.", "1/ε with doping or alloying, in rutile, perovskites and MgO, where Al in rutile has only a sign, in r²SCAN+rVV10, PBEsol and the LDA: 7 changes are off by 132%, 122% and 136% of their mean size (mark 50%); the sign is right in 8, 5 and 7 of 10 (mark 80%). That misses. Scored again afterwards, with each polar cell's own permittivity: 7 changes are off by 62%, 72% and 63% of their mean size; the sign is right in 8, 6 and 7 of 10.", "SrTiO₃'s permittivity between ±1 MV/cm at room temperature, from a fit that is probably extrapolated, and which of two directions in rutile a field lowers more, in r²SCAN+rVV10, PBEsol and the LDA: 1 value is off by 39%, 54% and 17%, or with signs 39%, 54% and 17% (mark 30%); the sign is right in 1, 1 and 1 of 1 (mark 100%). That misses.", "Undoped oxides' soft modes at room temperature, in r²SCAN+rVV10, PBEsol and the LDA: 11 values are off by a mean 17%, 27% and 15%, or with signs −14%, −27% and −9% (mark 15%). That misses.", "Undoped oxides' lattice constants at room temperature, in r²SCAN+rVV10, PBEsol and the LDA: 12 values are off by a mean 0.2%, 0.3% and 1.2%, or with signs −0.2%, −0.3% and −1.2% (mark 0.5%). That passes.", "Undoped oxides' optical permittivity, which for the first method is PBEsol's on its structure, in r²SCAN+rVV10, PBEsol and the LDA: 7 values are off by a mean 15%, 16% and 15%, or with signs 15%, 16% and 15% (mark 10%). That misses.", "Undoped oxides' gaps, mostly optical ones, in HSE06, the dielectric-dependent hybrid, r²SCAN+rVV10, PBEsol and the LDA: 18 values are off by a mean 8%, 6%, 29%, 42% and 40%, or with signs −2.6%, 3.0%, −29%, −42% and −40% (mark 10%); 11 changes are off by 38%, 20%, 38%, 48% and 43% of their mean size (mark 50%); the sign is right in 10, 11, 10, 9 and 10 of 11 (mark 80%). That passes.", "A ferroelectric cell's permittivity is that of one frozen domain. So a dopant or strain that makes it more polar can lower it here, and yet raise it at room temperature, by bringing the Curie point nearer. No such permittivity has a check against measurements.", "A finer k-mesh moved a soft mode's force constant by up to 0.1 eV/Å² in rutile, anatase and SrTiO₃, which is about 3% of a permittivity of 100, and 30% of one of 1,000. Equivalent axes can differ by as much. Four cases were repeated whole on finer meshes, which moved their gaps by under 1%.", "In the first 63 repeats in Quantum ESPRESSO, with other potentials, PBEsol's 1/ε differed by a median 3%. Soft crystals differed more: KTaO₃'s permittivity was about 330 here and 2,500 there, and BaO's 109 and 75.", "A doped cell is one arrangement, and not an average over them. So the arrangement, and the cell's shape, can decide the sign of a change, and of a trend with the share.", "The learned potential slightly favours polar forms. Of the first 135 cells that were searched again from another seed, two ended lower, by 1 and 4 meV per formula unit. "], "doubts": ["Some of these results are doubtful; see the notes after them."], "static_permittivity_along_a_b_c": {"r²SCAN+rVV10": [50.4, 50.4, 20.0], "PBEsol": [54.1, 54.1, 20.9], "LDA": [51.5, 51.5, 19.1]}, "mean_static_permittivity": {"r²SCAN+rVV10": 40.3, "PBEsol": 43.0, "LDA": 40.7}, "principal_static_permittivities": {"r²SCAN+rVV10": [17.6, 43.1, 60.2], "PBEsol": [17.9, 44.9, 66.2], "LDA": [17.9, 47.1, 57.1]}, "optical_permittivity_along_a_b_c": {"PBEsol on the r²SCAN+rVV10 structure": [6.13, 6.13, 5.57], "PBEsol": [6.09, 6.09, 5.57], "LDA": [6.29, 6.29, 5.65]}, "along b (the most polarisable axis in PBEsol)": {"static_permittivity's_numerical_range": {"r²SCAN+rVV10": [49.1, 51.9], "PBEsol": [52.5, 55.9], "LDA": [50.2, 53.0]}, "permittivity_between_fields_of_±1_MV_per_cm": {"r²SCAN+rVV10": 54.9, "PBEsol": 64.6, "LDA": 52.4}, "polarisation_gained_in_each_field_uC_per_cm2": {"r²SCAN+rVV10": [3.91, 5.62], "PBEsol": [4.03, 7.24], "LDA": [4.08, 5.01]}, "energy_stored_in_each_field_J_per_cm3": {"r²SCAN+rVV10": [1.89, 3.05], "PBEsol": [1.91, 4.14], "LDA": [1.98, 2.58]}}, "soft_mode_along_a_b_c_per_cm": {"r²SCAN+rVV10": [210, 210, 456], "PBEsol": [93, 93, 270], "LDA": [191, 191, 295]}, "its_share_of_the_ions'_permittivity": {"r²SCAN+rVV10": [0.11, 0.11, 0.19], "PBEsol": [0.11, 0.11, 0.11], "LDA": [0.14, 0.14, 0.13]}, "the_cell's_lowest_and_highest_optical_vibration_per_cm": {"PBEsol": [64, 967]}, "gap_eV": {"r²SCAN+rVV10": 2.14, "PBEsol": 1.78, "LDA": 1.64, "HSE06": 3.23, "dielectric-dependent hybrid": 3.24}, "dielectric-dependent_hybrid's_share_of_exact_exchange": 0.168, "space_group": {"r²SCAN+rVV10": "P2, whose arrangement is itself polar", "PBEsol": "P2, whose arrangement is itself polar", "LDA": "P2, whose arrangement is itself polar"}, "a_b_c_A": {"r²SCAN+rVV10": [3.822, 3.822, 9.328], "PBEsol": [3.824, 3.824, 9.379], "LDA": [3.79, 3.79, 9.273]}, "angles_deg": {"r²SCAN+rVV10": [90.9, 90.9, 90.0], "PBEsol": [90.8, 90.8, 90.1], "LDA": [90.8, 90.8, 90.0]}, "volume_per_formula_unit_A3": {"r²SCAN+rVV10": 34.05, "PBEsol": 34.28, "LDA": 33.29}, "mean_polar_shift_of_Ti_along_a_b_c_A": {"r²SCAN+rVV10": [-0.029, 0.029, 0.0], "PBEsol": [-0.025, 0.025, 0.0], "LDA": [-0.023, 0.023, 0.0]}, "polarisation_of_the_ions'_shifts_by_formal_charges_uC_per_cm2": {"r²SCAN+rVV10": 5.1, "PBEsol": 5.5, "LDA": 5.4}, "what_explains_them_in_r²SCAN+rVV10": {"by_element": {"W": {"mean_bond_A": 1.877, "shortest_bond_A": 1.754, "coordination": 5.2, "largest_shift_A": 0.23, "mean_PBEsol_born_charge_along_a_b_c_e": [7.52, 7.52, 6.55]}, "Ti": {"mean_bond_A": 1.936, "shortest_bond_A": 1.787, "coordination": 5.6, "largest_shift_A": 0.17, "mean_PBEsol_born_charge_along_a_b_c_e": [6.07, 6.07, 5.31]}, "O": {"largest_shift_A": 0.33, "mean_PBEsol_born_charge_along_a_b_c_e": [-2.84, -2.84, -2.48]}}, "framework's_bonds": {"ideal": 42, "lost": 0, "new": 0}, "valence_edge": {"over_the_mean_potential_at_the_oxygen_cores_eV": 122.83, "elements'_shares": {"O": 0.98}}, "conduction_edge": {"over_the_mean_potential_at_the_oxygen_cores_eV": 124.96, "elements'_shares": {"Ti": 0.61, "W": 0.28, "O": 0.1}}}, "changes": {"from": "anatase TiO₂, stress-free", "1000 over the mean static permittivity": {"r²SCAN+rVV10": 3.8, "PBEsol": 3.9, "LDA": 2.2, "methods_agree_on_the_sign": "yes"}, "the permittivity between fields of ±1 MV/cm along the most polarisable axis": {"r²SCAN+rVV10": -2.4, "PBEsol": 2.0, "LDA": -0.7, "methods_agree_on_the_sign": "no"}, "the gap, in eV": {"r²SCAN+rVV10": -0.41, "PBEsol": -0.36, "LDA": -0.47, "HSE06": -0.46, "dielectric-dependent hybrid": -0.26, "methods_agree_on_the_sign": "yes"}}, "r²SCAN+rVV10_structure": {"cell_A": [[3.82, 3.82, -0.06], [3.823, -3.823, 0.0], [0.075, 0.075, -9.327]], "fractional_positions": {"W": "0.9746 0.5252 0.4879; 0.5254 0.5252 0.0121", "Ti": "0.4850 0.0142 0.4865; 0.2500 0.2300 0.2500; 0.0150 0.0142 0.0135; 0.2500 0.7326 0.7500; 0.7500 0.2185 0.7500", "O": "0.0077 0.4975 0.2966; 0.0038 0.4894 0.7073; 0.0016 0.9923 0.7875; 0.4949 0.0092 0.2949; 0.2629 0.2462 0.0299; 0.2371 0.2462 0.4701; 0.4984 0.9923 0.7125; 0.0051 0.0092 0.2051; 0.2481 0.7404 0.5346; 0.2519 0.7404 0.9654; 0.4962 0.4894 0.7927; 0.7450 0.2603 0.5360; 0.7497 0.7597 0.0068; 0.7503 0.7597 0.4932; 0.7550 0.2603 0.9640; 0.4923 0.4975 0.2034"}}, "notes_on_the_results": {"doubts": ["In PBEsol a field of 1 MV/cm polarises it over 50% more than its static permittivity would, so it's probably driven into or near another form, and may not come back.", "In r²SCAN+rVV10 and PBEsol the cell is polar, so its permittivity may be a frozen ferroelectric's, and far from that at room temperature."]}, "run_times": ["a search with the learned potential PET-MAD (23 atoms): 98 s on 16 vCPUs (AMD EPYC).", "a search with the learned potential PET-MAD (23 atoms): 134 s on 32 vCPUs (Intel Xeon).", "PBEsol relaxation in VASP, 4 runs (23 atoms): 155 to 451 s each on 16 vCPUs (AMD EPYC).", "PBEsol forces on displaced atoms in VASP, 3 runs (23 atoms): 889 to 1,730 s each on 16 vCPUs (AMD EPYC, Intel Xeon).", "r²SCAN+rVV10 relaxation in VASP (23 atoms): 1,263 s on 16 vCPUs (AMD EPYC).", "PBEsol permittivity and Born charges by perturbation theory in VASP, 2 runs (23 atoms): 516 to 546 s each on 16 vCPUs (AMD EPYC).", "r²SCAN+rVV10 forces on displaced atoms in VASP, 4 runs (23 atoms): 465 to 1,049 s each on 16 vCPUs (AMD EPYC, Intel Xeon).", "r²SCAN+rVV10 relaxation under constant forces in VASP, 3 runs (23 atoms): 808 to 1,347 s each on 16 vCPUs (AMD EPYC, Intel Xeon).", "r²SCAN+rVV10 levels on a fine mesh in VASP (23 atoms): 734 s on 16 vCPUs (Intel Xeon).", "PBEsol relaxation under constant forces in VASP, 2 runs (23 atoms): 170 to 313 s each on 16 vCPUs (AMD EPYC, Intel Xeon).", "PBEsol levels on a fine mesh in VASP, 2 runs (23 atoms): 602 to 941 s each on 16 vCPUs (AMD EPYC).", "LDA relaxation in VASP (23 atoms): 432 s on 16 vCPUs (AMD EPYC).", "LDA forces on displaced atoms in VASP, 2 runs (23 atoms): 171 to 611 s each on 16 vCPUs (AMD EPYC, Intel Xeon).", "LDA permittivity and Born charges by perturbation theory in VASP (23 atoms): 522 s on 16 vCPUs (AMD EPYC).", "LDA relaxation under constant forces in VASP, 2 runs (23 atoms): 125 to 137 s each on 16 vCPUs (AMD EPYC).", "LDA levels on a fine mesh in VASP (23 atoms): 334 s on 16 vCPUs (AMD EPYC).", "HSE06 single point in VASP (23 atoms): 1,098 s on 32 vCPUs (AMD EPYC).", "dielectric-dependent hybrid single point in VASP (23 atoms): 673 s on 32 vCPUs (AMD EPYC)."]}